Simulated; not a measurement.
{"formula": "YPdPt4", "space_group": "P-6m2", "property": "plasma frequency and Fermi velocity", "method": {"name": "r²SCAN", "program": "The DFT code and BoltzTraP2 26.3.1", "known_error": "In our tests on 28 metals, its plasma frequencies missed the measured ones by 13% in the median and were mostly too high, most of all in the magnets Fe and FeSn, at 1.7 and 2.6 times the measured."}, "notes": ["BoltzTraP2 interpolated the bands from 960 irreducible k-points. The sums over the Fermi surface are at 300 K, without spin–orbit coupling. The plasma frequency is Drude's, unscreened. All electrons are taken to have one mean free path λ, which isn't calculated. Correlations that make electrons heavier are left out."], "structure": {"cell": {"a": 5.293, "c": 4.44}, "sites": [["Y", "1a", 0, 0, 0], ["Pd", "1c", "1/3", "2/3", 0], ["Pt", "1e", "2/3", "1/3", 0], ["Pt", "3k", 0.4996, 0.5004, 0.5]], "relaxed_in": "r²SCAN", "starting_structure": "a guess, made by putting other elements into another crystal's structure, and relaxing or resizing it with learned potentials"}, "values": {"plasma_frequency_eV": 4.95, "rms_fermi_velocity_1e5_m_per_s": 5.14, "resistivity_times_mean_free_path_1e-16_ohm_m2": 11.0, "lowest_plasma_frequency_eV": 4.43, "highest_plasma_frequency_eV": 5.85, "resistivity_times_mean_free_path_along_best_axis_1e-16_ohm_m2": 7.43, "resistivity_times_mean_free_path_along_worst_axis_1e-16_ohm_m2": 14.4}, "ground_state": {"method": "r²SCAN", "program": "dft", "energy_above_hull_meV_per_atom": 40, "magnetic_order": "none"}, "notes_on_the_results": {"notes": ["The plasma frequency is 4.43 eV in the ab plane and 5.85 along c, with a root mean square of 4.95. On their own k-mesh, these sums have 0.64 states per eV and atom at the Fermi level.", "The resistivity times λ is 14.4 × 10⁻¹⁶ Ω m² in the ab plane and 7.43 along c, with a harmonic mean of 11.0.", "The remaining notes are on the crystal's structure and ground state.", "The crystal lies 40 meV per atom above another structure of this formula, one from OQMD in space group F-43m."]}, "run_times": {"this_property": ["r²SCAN single point with band energies, 5 runs (6 atoms, 576 k-points): from 21 s (bands at 72 k-points) to 63 s (bands at 320 k-points) on 4 vCPUs (Intel Xeon), summing to 3.5 min.", "r²SCAN single point with band energies, 2 runs (6 atoms, 576 k-points): 6 s (bands at 396 k-points) and 15 s (bands at 960 k-points) on 16 vCPUs (AMD EPYC).", "BoltzTraP2, band interpolation and Boltzmann transport, 4 runs (6 atoms, 5 bands): from 9 s (72 irreducible k-points) to 17 s (960 irreducible k-points) on 4 vCPUs (AMD EPYC), summing to 48 s.", "Together these used 23 vCPU-minutes."]}}